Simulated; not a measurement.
{"formula": "Ti6WIr5", "space_group": "Cmmm", "property": "relaxed structure and formation energy", "method": {"name": "r²SCAN", "program": "dft", "known_error": "On alloys and other crystals with few anions or none in our tests, it missed measured formation enthalpies by 0.05 eV per atom and volumes by 1.5% on average. Its competing phases and elements may have used any of our builds. Put on one zero, their energies agreed within 0.13 meV per atom in nine of ten, but about one magnetic run in fifty ended in another state."}, "notes": ["A learned potential took the relaxation's first steps, and DFT finished it. No distortion of lower symmetry was looked for, except any that an order of spins or orbitals brings, so the crystal may be unstable against one.", "The values with spin–orbit coupling rest on a further run, with no atom moved. All the others leave it out.", "The hull is built from a list of measured and predicted phases of these elements, in the same method. Most of those were relaxed by a learned potential and then loosely by DFT, which in a few left the potential's cell as it was.", "In our tests the cohesive energies of 22 transition metals missed by 0.4 eV per atom on average, and a compound carries its elements' errors in proportion.", "The states at the Fermi level are averaged over about 0.1 eV.", "A label such as Ti1 counts that element's sites, in the structure's order.", "The formation energy is relative to ω-Ti (lower in r²SCAN than its usual form), bcc W and fcc Ir.", "Our list of phases has no other structure of this formula, so none was compared."], "values": {"formation_energy_eV_per_atom": -0.828, "energy_above_hull_meV_per_atom": 23, "cohesive_energy_eV_per_atom": 6.8, "band_gap_eV": 0.0, "states_at_fermi_level_per_eV_per_atom": 0.65, "unenhanced_sommerfeld_coefficient_mJ_per_K2_per_mol_of_atoms": 1.53, "density_g_per_cm3": 13.26, "volume_Å3_per_atom": 14.95, "magnetic_order": "none", "formation_energy_with_spin_orbit_eV_per_atom": -0.82, "band_gap_with_spin_orbit_eV": 0.0, "states_at_fermi_level_with_spin_orbit_per_eV_per_atom": 0.64, "dimensions_of_bonding": 3, "is_polar": false, "nearest_neighbours_Å": {"Ti–Ir": 2.65, "Ti–W": 2.67}, "neighbours": {"Ti1": "2 W at 2.67 Å, 6 Ir (2 at 2.70 and 4 at 2.71 Å) and 6 Ti (4 at 3.04, 1 at 3.18 and 1 at 3.30 Å)", "Ti2": "7 Ir (1 at 2.65, 2 at 2.68 and 4 at 2.70 Å), 1 W at 2.68 Å and 6 Ti (4 at 3.04, 1 at 3.20 and 1 at 3.28 Å)", "W": "8 Ti (4 at 2.67 and 4 at 2.68 Å) and 6 Ir (4 at 3.06 and 2 at 3.24 Å)", "Ir1": "8 Ti (4 at 2.70 and 4 at 2.71 Å), 4 Ir at 3.04 Å and 2 W at 3.24 Å", "Ir2": "8 Ti (2 at 2.65, 4 at 2.68 and 2 at 2.70 Å), 2 Ir at 2.99 Å and 2 W at 3.06 Å", "Ir3": "8 Ti (6 at 2.70 and 2 at 2.71 Å) and 4 Ir at 3.04 Å"}, "lowest_mixture_of_other_formulas": [{"formula": "Ti4WIr3", "space_group": "I4/mmm", "share_of_atoms": 0.667, "formation_energy_eV_per_atom": -0.798, "structure_is_from": "Alexandria"}, {"formula": "TiIr", "space_group": "Cmmm", "share_of_atoms": 0.333, "formation_energy_eV_per_atom": -0.957, "structure_is_from": "OQMD"}], "energy_above_that_mixture_meV_per_atom": 23}, "structure": {"cell": {"a": 4.295, "b": 12.891, "c": 6.481}, "sites": [["Ti", "4k", 0, 0, 0.2456], ["Ti", "8n", 0, 0.3333, 0.2472], ["W", "2b", 0.5, 0, 0], ["Ir", "2c", 0.5, 0, 0.5], ["Ir", "4i", 0, 0.1691, 0], ["Ir", "4j", 0, 0.1664, 0.5]], "relaxed_in": "r²SCAN", "before_relaxation": {"source": "a calculated one from the Alexandria database", "space_group": "Cmmm", "cell": {"a": 4.334, "b": 12.99, "c": 6.462}, "sites": [["Ti", "4k", 0, 0, 0.2463], ["Ti", "8n", 0, 0.3339, 0.2478], ["W", "2b", 0.5, 0, 0], ["Ir", "2c", 0.5, 0, 0.5], ["Ir", "4i", 0, 0.1689, 0], ["Ir", "4j", 0, 0.1665, 0.5]]}}, "notes_on_the_results": {"notes": ["No lower state came from starting with parallel or opposed spins."]}, "run_times": {"relaxation_and_ground_state": ["The learned potential PET-MAD, first guess at the structure, which DFT may not use (12 atoms): 15 s on 4 vCPUs (AMD EPYC).", "r²SCAN single point, 9 runs (12 atoms): from 13 s (192 k-points, light settings) to 53 s (192 k-points, spin-polarised, light settings) on 4 vCPUs (Intel Xeon), summing to 5.7 min.", "r²SCAN single point, 3 runs (spin-polarised, light settings): from 15 s (12 atoms, 192 k-points) to 27 s (24 atoms, 96 k-points) on 16 vCPUs (Intel Xeon), summing to 65 s.", "r²SCAN relaxation, 2 runs (12 atoms): 26 s (480 k-points, 4 steps) and 29 s (192 k-points, 8 steps) on 16 vCPUs (Intel Xeon).", "r²SCAN single point with band energies (12 atoms, 240 k-points, bands at 214 k-points): 22 s on 16 vCPUs (Intel Xeon).", "r²SCAN single point with density of states (12 atoms, 144 k-points, 1,152-point k-mesh for the density of states): 17 s on 16 vCPUs (Intel Xeon).", "r²SCAN+SOC single point with density of states (12 atoms, 144 k-points, 1,152-point k-mesh for the density of states): 28 s on 16 vCPUs (AMD EPYC).", "Together these used 73 vCPU-minutes."]}}